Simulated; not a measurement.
{"formula": "NiCr2TiO6", "space_group": "R3", "property": "lattice thermal conductivity", "of": {"temperature_K": 600}, "method": {"name": "the phonons' Boltzmann equation with three-phonon, four-phonon and isotope scattering but none by spins, and wave-like tunnelling between branches, on forces from r²SCAN+U", "program": "The DFT code, phono3py 4.13 and FourPhonon 1.3, with our own scripts for the force constants", "known_error": "In our test of r²SCAN near 300 K on 44 crystals that are bonded in three dimensions, it lay typically 13% above single crystals' measured values and 50% above polycrystals', and one in ten was off by a factor of 2. None of those was a metal or a magnet, or held hydrogen."}, "notes": ["The crystal is taken as perfectly ordered, and any mixing of its elements on one kind of site, as in a solid solution, would usually lower the conductivity, and greatly if their masses differ widely.", "The conductivity is a mean over directions, for the perfect lattice as it is at 0 K, whether or not that survives to this temperature.", "The force constants were fitted to the forces in 142 randomly displaced supercells, with Born charges found by perturbation theory with PBEsol+U, on the crystal as relaxed in that, with a U of 2.8 eV on Cr and 6.2 eV on Ni.", "The forces are those of the ferrimagnetic state that was calculated, at 0 K. Heat that the spins carry is left out, and so is their scattering of phonons. That scattering would lower the lattice's part, above all where the spins are disordered. In our test at 300 K, MnF₂, MnO and MnTe, and NiO and Fe₂O₃ with a U, came out at 0.7 to 1.4 times their measured conductivities, but Cr₂O₃ at 3.4 times.", "The strongest bonds set the cubic forces' share, which says little of a loosely held atom.", "The carriers' medians are weighted by the heat that each mode carries, and that of the free path needn't be the product of the other two. These medians follow whichever modes still carry the heat, so more scattering can raise them.", "Branches are counted from the lowest at each wavevector.", "The phonons' mesh has 1,089 wavevectors, and a listed mode's share of the heat is that of all its equivalent wavevectors together. The modes nearest Γ also stand for the longer waves that the mesh misses, so their shares, and those of the lowest frequencies, depend on the mesh.", "Tunnelling between branches is in the conductivity, and is left out of the shares of the heat and of the medians.", "An element's sites are numbered in the order in which the structure lists them.", "The heat capacity and the diffusivity too are the vibrations' alone.", "Wavevectors q are in the reciprocal axes of the conventional cell.", "The remaining notes are on the crystal's structure and ground state.", "In our tests on oxides, the gap in r²SCAN with a U missed measured ones by 0.5 eV on average, and was about as often too wide as too narrow.", "r²SCAN+U can choose the wrong magnetic order, or give one to a crystal that really has none."], "structure": {"cell": {"a": 5.01, "c": 13.675}, "sites": [["Ni", "3a", 0, 0, 0], ["Cr", "3a", 0, 0, 0.2029], ["Cr", "3a", 0, 0, 0.6997], ["Ti", "3a", 0, 0, 0.4987], ["O", "9b", 0.0013, 0.3136, 0.1072], ["O", "9b", 0.0416, 0.6777, 0.2697]], "relaxed_in": "r²SCAN+U (U = 2.4 eV on Ni, 1 eV on Cr and 1.4 eV on Ti)", "starting_structure": "a calculated one from the Alexandria database"}, "values": {"conductivity_W_per_m_K": 8.8, "conductivity_by_axis_W_per_m_K": {"a": 8.8, "b": 8.8, "c": 8.8}, "isotopically_pure_conductivity_W_per_m_K": 8.8, "conductivity_in_100_nm_grains_W_per_m_K": 6.0, "frequency_below_which_heat_is_carried_in_100_nm_grains_cm-1": {"50%": 120, "90%": 257}, "percent_of_heat_by_the_lowest_three_branches_in_100_nm_grains": 79, "lattice_thermal_diffusivity_mm2_per_s": 2.3, "isochoric_heat_capacity_MJ_per_m3_K": 3.83, "heat_carriers": {"median_free_path_nm": 32, "median_speed_km_per_s": 4.3, "median_lifetime_ps": 6.2, "percent_of_heat_capacity_that_carries_half_the_heat": 0.61}, "frequency_below_which_heat_is_carried_cm-1": {"50%": 91, "90%": 224}, "percent_of_heat_by_frequency_cm-1": {"0 to 50": 17, "50 to 100": 36, "100 to 150": 24, "150 to 200": 11, "200 to 250": 4, "250 to 300": 3, "over 300": 4}, "percent_of_heat_by_branch": {"1": 37, "2": 22, "3": 27, "4": 2, "5": 1, "6": 2, "7 to 30": 9}, "modes_that_carry_the_most_heat": [{"branch": 3, "at": "q = (1/11, 0, 0)", "equivalent_wavevectors": 6, "frequency_cm-1": 59, "speed_km_per_s": 8.3, "lifetime_ps": 24, "percent_of_heat": 7.7}, {"branch": 1, "at": "q = (1/11, 0, 0)", "equivalent_wavevectors": 6, "frequency_cm-1": 31, "speed_km_per_s": 4.5, "lifetime_ps": 49, "percent_of_heat": 4.4}, {"branch": 1, "at": "q = (1/11, 0, 1/3)", "equivalent_wavevectors": 6, "frequency_cm-1": 46, "speed_km_per_s": 4.3, "lifetime_ps": 47, "percent_of_heat": 4.0}, {"branch": 1, "at": "q = (0, 1/11, 1/3)", "equivalent_wavevectors": 6, "frequency_cm-1": 46, "speed_km_per_s": 4.3, "lifetime_ps": 39, "percent_of_heat": 3.4}, {"branch": 3, "at": "q = (0, 0, 1/3)", "equivalent_wavevectors": 2, "frequency_cm-1": 63, "speed_km_per_s": 7.6, "lifetime_ps": 27, "percent_of_heat": 3.3}, {"branch": 2, "at": "q = (0, 1/11, 1/3)", "equivalent_wavevectors": 6, "frequency_cm-1": 50, "speed_km_per_s": 4.5, "lifetime_ps": 23, "percent_of_heat": 2.2}, {"branch": 2, "at": "q = (1/11, 0, 0)", "equivalent_wavevectors": 6, "frequency_cm-1": 34, "speed_km_per_s": 4.7, "lifetime_ps": 20, "percent_of_heat": 2.0}, {"branch": 3, "at": "q = (1/11, 1/11, 0)", "equivalent_wavevectors": 6, "frequency_cm-1": 101, "speed_km_per_s": 8.1, "lifetime_ps": 8.4, "percent_of_heat": 2.0}], "heat_capacity_weighted_anharmonic_linewidth_percent_of_frequency": 2.3, "cubic_forces_at_classical_thermal_displacements_percent_of_harmonic": 20, "four_phonon_percent_of_heat_carrying_phonons_scattering": 6, "tunnelling_percent_of_conductivity": 6}, "ground_state": {"method": "r²SCAN+U", "program": "dft", "energy_above_hull_meV_per_atom": 16, "magnetic_order": "ferrimagnetic"}, "notes_on_the_results": {"notes": ["The conductivity would be 6% higher without four-phonon scattering, and unchanged in the relaxation-time approximation.", "Our own correction for the longest sound waves, which phono3py's mesh samples poorly, gives 13% of the conductivity.", "The grains' walls are taken to scatter every phonon. The conductivity in grains includes 0.53 W/(m K) of tunnelling, which was calculated again with the walls' scattering added to the modes' widths.", "Tunnelling isn't calculated again for the mean values without four-phonon scattering and with one isotope of each element, but is held at 0.53 W/(m K).", "By the fitted force constants, the lowest optical mode at Γ is 209 cm⁻¹, moving the atoms mostly along c, with 58% of its kinetic energy on Ni, 23% on Cr (18% on Cr2) and 13% on Ti; and the lowest mode of the waves that double the cell, at q = (0, 1/2, 1), is 146 cm⁻¹, with 29% of its kinetic energy on Ni, 29% on Cr (16% on Cr1 and 13% on Cr2), 22% on O (11% on O1 and 11% on O2) and 19% on Ti. A mode can be low because its atoms are heavy, so these shares needn't show which atom is held most loosely.", "A separate calculation of its harmonic spectrum, by frozen waves, found no imaginary mode at its own wavevectors."]}, "run_times": {"this_property": ["Drawing of randomly displaced supercells: 2 s on 4 vCPUs (AMD EPYC).", "r²SCAN+U single point, 114 runs (spin-polarised): from 11 s (40 atoms, 9 k-points) to 31 s (50 atoms, 12 k-points) on 16 vCPUs, summing to 33 min.", "r²SCAN+U single point, 32 runs (spin-polarised): from 15 s (30 atoms, 9 k-points) to 33 s (30 atoms, 12 k-points) on 4 vCPUs (AMD EPYC), summing to 14 min.", "PBEsol+U single point, 2 runs (10 atoms, spin-polarised): 11 s (98 k-points) and 22 s (432 k-points) on 4 vCPUs (AMD EPYC).", "PBEsol+U relaxation (10 atoms, 98 k-points, spin-polarised, 6 steps): 15 s on 4 vCPUs (AMD EPYC).", "PBEsol+U single point with band energies (10 atoms, 432 k-points, bands at 115 k-points, spin-polarised): 12 s on 16 vCPUs (AMD EPYC).", "PBEsol+U single point with band energies, 2 runs (10 atoms, 432 k-points, spin-polarised): 23 s (bands at 15 k-points) and 28 s (bands at 61 k-points) on 4 vCPUs (AMD EPYC).", "PBEsol+U DFPT permittivity and Born charges with their ground state (10 atoms, 196 k-points, further k-points of its own for the field's response, spin-polarised): 21 s on 16 vCPUs (AMD EPYC).", "phono3py and FourPhonon, phonon Boltzmann transport with three-phonon scattering and randomly sampled four-phonon processes, after a fit of force constants to given forces (10 atoms, 1,089 three-phonon q-points): 5.0 min on 16 vCPUs (AMD EPYC).", "Together these used 11 vCPU-hours."]}}